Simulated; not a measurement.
{"formula": "BiNiIO6", "space_group": "P-31c", "property": "relaxed structure and formation energy", "method": {"name": "r²SCAN", "program": "dft", "known_error": "On oxides and halides in our tests, it missed measured formation enthalpies by 0.07 eV per atom and volumes by 1% on average. Its competing phases and elements may have used any of our builds. Put on one zero, their energies agreed within 0.13 meV per atom in nine of ten, but about one magnetic run in fifty ended in another state."}, "notes": ["A learned potential took the relaxation's first steps, and DFT finished it. No distortion of lower symmetry was looked for, except any that an order of spins or orbitals brings, so the crystal may be unstable against one.", "The values with spin–orbit coupling rest on a further run, with no atom moved and the spins started along c. All the others leave it out. In our tests on four compounds of Pb, formation energies lay 0.12 eV per atom below measured enthalpies on average without the coupling, and 0.03 below with it.", "The hull is built from a list of measured and predicted phases of these elements, in the same method. Most of those were relaxed by a learned potential and then loosely by DFT, which in a few left the potential's cell as it was.", "In our tests the cohesive energies of 22 transition metals missed by 0.4 eV per atom on average, and a compound carries its elements' errors in proportion.", "Without spin–orbit coupling, which lowers free atoms of Tl, Pb, Bi and Po, the cohesive energy is too high.", "Our list of phases has no other structure of this formula, so none was compared.", "Its gap is called direct or indirect in the zone of the magnetic cell, which is twice as large as the crystal's primitive cell and folds its bands.", "With spin–orbit coupling a gap in r²SCAN is usually too narrow, so it needn't be nearer the real one than the gap without.", "r²SCAN can choose the wrong magnetic order, or give one to a crystal that really has none."], "caution": "Some of these results are doubtful; see the notes after them.", "values": {"formation_energy_eV_per_atom": -0.846, "energy_above_hull_meV_per_atom": 0, "cohesive_energy_eV_per_atom": 3.65, "band_gap_eV": 1.81, "gap_is_direct": false, "least_direct_gap_eV": 1.96, "density_g_per_cm3": 7.03, "volume_Å3_per_atom": 12.87, "magnetic_order": "antiferromagnetic", "kind_of_order_is_decided_in_this_method": true, "net_moment_μB_per_formula_unit": 0.0, "formation_energy_with_spin_orbit_eV_per_atom": -0.776, "band_gap_with_spin_orbit_eV": 1.65, "dimensions_of_bonding": 3, "is_polar": false, "nearest_neighbours_Å": {"I–O": 1.89, "Ni–O": 2.04, "Bi–O": 2.38}, "neighbours": {"Bi": "6 O at 2.38 Å [BiO₆ octahedron]", "Ni": "6 O at 2.04 Å [NiO₆ octahedron, angles 77 to 95°]", "I": "6 O at 1.89 Å [IO₆ octahedron, angles 84 to 93°]", "O": "1 I at 1.89 Å, 1 Ni at 2.04 Å (I–O–Ni 99°) and 1 Bi at 2.38 Å"}, "shortest_distances_of_other_pairs_Å": {"Bi–Ni": 3.89}, "lowest_mixture_of_other_formulas": [{"formula": "BiO(IO3)", "space_group": "Pca2_1", "share_of_atoms": 0.667, "formation_energy_eV_per_atom": -0.788, "structure_is_from": "the Materials Project"}, {"formula": "Ni2O3", "space_group": "R-3c", "share_of_atoms": 0.278, "formation_energy_eV_per_atom": -1.069, "structure_is_by_analogy": true}, {"formula": "O2", "space_group": "C2/m", "share_of_atoms": 0.056, "formation_energy_eV_per_atom": -0.028, "structure_is_from": "the Materials Project"}], "energy_above_that_mixture_meV_per_atom": -22}, "structure": {"cell": {"a": 5.196, "c": 9.91}, "sites": [["Bi", "2b", 0, 0, 0], ["Ni", "2c", "1/3", "2/3", 0.25], ["I", "2d", "2/3", "1/3", 0.25], ["O", "12i", 0.0216, 0.3784, 0.6422]], "relaxed_in": "r²SCAN", "before_relaxation": {"source": "a calculated one from the Alexandria database", "space_group": "P-31c", "cell": {"a": 5.265, "c": 9.947}, "sites": [["Bi", "2b", 0, 0, 0], ["Ni", "2c", "1/3", "2/3", 0.25], ["I", "2d", "2/3", "1/3", 0.25], ["O", "12i", 0.0229, 0.3787, 0.6412]]}}, "notes_on_the_results": {"notes": ["Through its 6 O, Bi shares corners with 6 Ni and 6 I. Through its 6 O, Ni shares edges with 3 I, and corners with 6 Bi. Through its 6 O, I shares edges with 3 Ni, and corners with 6 Bi.", "The formation energy is relative to rhombohedral Bi, ferromagnetic fcc Ni, solid I₂ and O₂ molecules.", "The relaxed crystal is itself among the listed phases, one from Alexandria.", "Its band edges weren't searched for again with spin–orbit coupling, so its gap with that may be too wide.", "Without a U, the gap in r²SCAN of a compound with moments on an open d shell can be several times too narrow."]}, "run_times": {"relaxation_and_ground_state": ["The learned potential PET-OMat, first guess at the structure, which DFT may not use (18 atoms): 16 s on 4 vCPUs (AMD EPYC).", "r²SCAN single point, 6 runs (18 atoms): from 7 s (48 k-points, light settings) to 20 s (100 k-points, spin-polarised, light settings) on 4 vCPUs (Intel Xeon), summing to 86 s.", "r²SCAN single point, 7 runs (spin-polarised): from 5 s (36 atoms, 24 k-points, light settings) to 21 s (36 atoms, 96 k-points) on 16 vCPUs, summing to 77 s.", "r²SCAN relaxation (18 atoms, 48 k-points, spin-polarised, 6 steps): 5 s on 16 vCPUs (AMD EPYC).", "r²SCAN single point with band energies, 4 runs (36 atoms, spin-polarised): from 33 s (16 k-points, bands at 16 k-points) to 2.6 min (96 k-points, bands at 75 k-points) on 16 vCPUs (Intel Xeon), summing to 6.5 min.", "r²SCAN+SOC single point with band energies (36 atoms, 16 k-points, bands at 16 k-points): 63 s on 16 vCPUs (Intel Xeon).", "Together these used 2.5 vCPU-hours."]}}